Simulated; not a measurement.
{"formula": "C14H14Mn2N2O16P2", "space_group": "P-1", "property": "effective masses", "method": {"name": "r²SCAN+rVV10 without spin–orbit coupling or phonons, as the bare bands' conductivity masses, averaged over each edge's carriers at 300 K", "program": "The DFT code and BoltzTraP2 26.3.1", "known_error": "We have no test on magnets or on bands as narrow as its holes', whose masses depend strongly on the functional, and whose real carriers often hop as small polarons."}, "notes": ["A carrier's mass is the harmonic mean over directions.", "The distance to the next band is the least at one k-point, among the states within 0.1 eV of the edge.", "The moments are held in their order, which a real crystal may have lost at 300 K. Another order, even of nearly the same energy, can halve or double a heavy mass.", "Values are capped at 50 mₑ. A heavier mass is only rough, and the interpolation's noise can make it far too light.", "The remaining notes are on the crystal's structure and ground state.", "Without a U, the gap in r²SCAN+rVV10 of a compound with moments on an open d shell can be several times too narrow.", "r²SCAN+rVV10 can choose the wrong magnetic order, or give one to a crystal that really has none."], "caution": "Some of these results are doubtful; see the notes after them.", "structure": {"cell": {"a": 5.988, "b": 6.634, "c": 12.915, "alpha": 92.47, "beta": 95.69, "gamma": 106.72}, "sites": [["N", "2i", 0.0303, 0.2708, 0.4119], ["H", "2i", 0.0036, 0.8144, 0.206], ["H", "2i", 0.1242, 0.8151, 0.7393], ["H", "2i", 0.1753, 0.3502, 0.5664], ["H", "2i", 0.1941, 0.3562, 0.3862], ["H", "2i", 0.1939, 0.8331, 0.3649], ["H", "2i", 0.3883, 0.0764, 0.9177], ["H", "2i", 0.5069, 0.0124, 0.6847], ["Mn", "2i", 0.2211, 0.4046, 0.0377], ["C", "2i", 0.0173, 0.268, 0.515], ["C", "2i", 0.1534, 0.8272, 0.6581], ["C", "2i", 0.1905, 0.8362, 0.4483], ["C", "2i", 0.3643, 0.936, 0.6252], ["C", "2i", 0.3651, 0.4387, 0.7997], ["C", "2i", 0.3876, 0.9423, 0.5186], ["C", "2i", 0.4151, 0.4797, 0.2584], ["P", "2i", 0.2522, 0.9187, 0.0898], ["O", "2i", 0.129, 0.9468, 0.1877], ["O", "2i", 0.1362, 0.703, 0.0316], ["O", "2i", 0.1752, 0.3451, 0.7472], ["O", "2i", 0.2204, 0.4214, 0.2022], ["O", "2i", 0.261, 0.0977, 0.0198], ["O", "2i", 0.4014, 0.4729, 0.8982], ["O", "2i", 0.4443, 0.479, 0.3557], ["O", "2i", 0.4911, 0.0673, 0.8618]], "relaxed_in": "r²SCAN+rVV10", "starting_structure": "a measured one from the Crystallography Open Database"}, "values": {"electron_mass_mₑ": 2.3, "electron_masses_by_direction_mₑ": {"at 8° from [110]": 0.97, "at 2° from [1−10]": 3.3, "normal to the ab plane": "over 50"}, "electron_mass_within_layers_mₑ": 1.5, "electron_density_of_states_mass_mₑ": 3.2, "effective_density_of_conduction_states_at_300_K_per_cm3": 1.4e+20, "distance_to_the_next_conduction_band_of_its_spin_eV": 0.03, "hole_mass_mₑ": "over 50", "hole_masses_by_direction_mₑ": {"at 6° from the normal to the ac plane": 31, "at 5° from a": "over 50", "normal to the ab plane": "over 50"}, "hole_mass_within_layers_mₑ": "over 50", "hole_density_of_states_mass_mₑ": 12, "effective_density_of_valence_states_at_300_K_per_cm3": 1e+21, "distance_to_the_next_valence_band_of_its_spin_eV": 0.06}, "ground_state": {"method": "r²SCAN+rVV10", "program": "dft", "energy_above_hull_meV_per_atom": 143, "magnetic_order": "antiferromagnetic"}, "notes_on_the_results": {"notes": ["Electrons: 0.97 mₑ at 8° from [110], 3.33 at 2° from [1−10] and over 32000 normal to the ab plane, with a harmonic mean of 2.25. Within the layers the mass runs from 0.97 mₑ at 8° from [110] to 3.33 at 2° from [1−10], with a harmonic mean of 1.50. Their density-of-states mass, with all bands and valleys, is 3.18 mₑ. At the edge's own wavevector, the next band of its spin lies 0.24 eV higher. Among the states within 0.1 eV of the edge, that vertical distance falls to about 0.03 eV.", "Holes: 31.2 mₑ at 6° from the normal to the ac plane, 130 at 5° from a and 3500 normal to the ab plane, with a harmonic mean of 75. Within the layers the mass runs from 31.2 mₑ at 6° from the normal to the ac plane to 130 at 5° from a, with a harmonic mean of 50, or 38.4 with the heavier counted as 50. Their density-of-states mass, with all bands and valleys, is 12.0 mₑ. At the edge's own wavevector, the next band of its spin lies 0.11 eV lower. Among the states within 0.1 eV of the edge, that vertical distance falls to about 0.06 eV.", "The gap of these bands, 0.34 eV, is well under HSE06's, 1.99, so their edges may be other states than the real ones, or have other shapes.", "The real crystal may be a metal, without these band edges.", "The magnetic cell is twice as large as the crystal's primitive cell. That folds the bands, so the next band can be the same one, brought from another wavevector."]}, "run_times": {"this_property": ["r²SCAN+rVV10 single point with band energies, 6 runs (100 atoms, 48 k-points, spin-polarised): from 74 s (bands at 2 k-points) to 9.6 min (bands at 320 k-points) on 16 vCPUs (AMD EPYC), summing to 37 min.", "BoltzTraP2, band interpolation and Boltzmann transport (100 atoms, 12 bands, 488 irreducible k-points): 4 s on 4 vCPUs (Intel Xeon).", "Together these used 9.8 vCPU-hours."]}}